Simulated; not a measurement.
{"formula": "DyNi3Al9", "space_group": "R32", "property": "orbital make-up of the electronic states", "method": {"name": "r²SCAN, with Löwdin's projections of the states", "program": "our DFT code", "known_error": "In our tests on 61 crystals, our DFT code and VASP agreed within 0.05 eV on a centre and 1 point on a share nine times in ten, but another choice of orbitals often changes a share by 10 to 60% of itself, and typically moves a centre by 0.1 eV, or by 0.3 for an early metal's d and 0.7 for a metal's p."}, "notes": ["Our DFT code projects the states on free atoms' orbitals, made orthogonal by Löwdin's method, and our own script averages over energy, so counts and shares are approximate.", "A shell's centre is the mean energy of the middle 80% of its filled states, over all its element's atoms, and its marks are the means around their 10% and 90% points. Its count includes its share of the bonds, so a formally empty shell has one too.", "Energies are from the Fermi level, and states are counted down to −12 eV, or −17 for Dy 5d and Al 3p. A shell may have gaps between its marks, so its centre is a mean and needn't be a level. Weight in a distant band can pull a mark far out, and the centre too.", "Densities of states are of both spins, and are converged to about 5%, except beside narrow peaks and in dips. Those at the Fermi level are averaged over about 0.1 eV, so beside a steep edge they take in its tail.", "The rest of the states lies in shells that aren't named, such as most elements' outer s, or in no orbital, as between the atoms. Most metals' empty p shells aren't projected on, so their neighbours' counts and shares take in part of that weight.", "The d shell of Dy is wide enough to take in part of the neighbours' states, so its weight in the filled states and at the Fermi level can be too high.", "The remaining notes are on the crystal's structure and ground state.", "Dy is calculated as trivalent, with its 4f electrons held in the core, so their moment and levels are left out. Its PAW file is pslibrary's, regenerated with an added f projector that was set by agreement with VASP."], "structure": {"cell": {"a": 7.242, "c": 27.237}, "sites": [["Dy", "6c", 0, 0, 0.1668], ["Ni", "18f", 0, 0.3398, 0.4181], ["Al", "6c", 0, 0, 0.052], ["Al", "6c", 0, 0, 0.2817], ["Al", "6c", 0, 0, 0.3871], ["Al", "9d", 0.3342, 0, 0], ["Al", "9e", 0.2084, 0, 0.5], ["Al", "18f", 0, 0.6705, 0.5677]], "relaxed_in": "r²SCAN", "starting_structure": "a calculated one from the Open Quantum Materials Database"}, "values": {"filled_shells": {"Dy 5d": {"electrons_per_atom": 2.6, "centre_eV": -2.41, "lower_mark_eV": -5.9, "upper_mark_eV": -0.4}, "Ni 3d": {"electrons_per_atom": 8.9, "centre_eV": -2.57, "lower_mark_eV": -3.7, "upper_mark_eV": -1.5}, "Al 3p": {"electrons_per_atom": 2.2, "centre_eV": -3.58, "lower_mark_eV": -7.7, "upper_mark_eV": -0.9}}, "states_at_the_fermi_level_per_eV_per_atom": 0.17, "mean_states_per_eV_per_atom_in_ranges_from_the_fermi_level": {"−1.5 to 0 eV": 0.47, "−0.3 to 0 eV": 0.22, "0 to 0.3 eV": 0.14, "0 to 1.5 eV": 0.21}, "shares_at_the_fermi_level_percent": {"Al 3p": 49, "Ni 3d": 20, "Dy 5d": 18, "the rest": 13}, "states_at_the_fermi_level_per_eV_per_atom_of_its_element": {"Dy 5d": 0.41, "Ni 3d": 0.15, "Al 3p": 0.12}}, "ground_state": {"method": "r²SCAN", "program": "our DFT code", "energy_above_hull_meV_per_atom": 0, "magnetic_order_without_4f_moments": "none"}, "notes_on_the_results": {"notes": ["Within 1.5 eV of the Fermi level the density of states, per eV and atom and averaged over about 0.1 eV, is highest (0.76) at −1.25 eV. Within 1.5 eV of the Fermi level it is lowest (0.11) at +0.60 eV."]}, "run_times": {"this_property": ["Our DFT code, r²SCAN single point with density of states (26 atoms, 6×6×6 k-mesh, 11×11×11 k-mesh for the density of states): 2.1 min on 16 vCPUs (AMD EPYC)."]}}